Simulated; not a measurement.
{"formula": "MgZn7O8", "space_group": "Cm", "property": "lattice thermal conductivity", "of": {"temperature_K": 300}, "method": {"name": "the phonons' Boltzmann equation with three-phonon, four-phonon and isotope scattering, and wave-like tunnelling between branches, on forces from r²SCAN", "program": "The DFT code, phono3py 4.13 and FourPhonon 1.3, with our own scripts for the force constants", "known_error": "In our test of r²SCAN near 300 K on 44 crystals that are bonded in three dimensions, it lay typically 13% above single crystals' measured values and 50% above polycrystals', and one in ten was off by a factor of 2."}, "notes": ["The conductivity is the ordered model's. Scattering by disorder is left out, so the disordered alloy's may be several times lower, above all where it mixes unlike masses.", "The conductivity is a mean over directions, for the perfect lattice as it is at 0 K, whether or not that survives to this temperature.", "The force constants were fitted to the forces in 142 randomly displaced supercells, with Born charges found by perturbation theory with r²SCAN.", "The strongest bonds set the cubic forces' share, which says little of a loosely held atom.", "The carriers' medians are weighted by the heat that each mode carries, and that of the free path needn't be the product of the other two. These medians follow whichever modes still carry the heat, so more scattering can raise them.", "Branches are counted from the lowest at each wavevector.", "The phonons' mesh has 490 wavevectors, and a listed mode's share of the heat is that of all its equivalent wavevectors together. The modes nearest Γ also stand for the longer waves that the mesh misses, so their shares, and those of the lowest frequencies, depend on the mesh.", "Tunnelling between branches is in the conductivity, and is left out of the shares of the heat and of the medians. Tunnelling isn't calculated again for any figure in grains, with one isotope or without four-phonon scattering.", "The grains' walls are taken to scatter every phonon.", "This cell is nearly made up of copies of a smaller one, whose branches it folds together, so tunnelling's share isn't settled. In our test, on structures that a learned potential relaxed and with its forces, practically pure MgO, Si and AlN in cells of 16 to 64 atoms got 11 to 25% less conductivity than in their own cells, and up to 22% of it counted as tunnelling, against under 1%.", "Wavevectors q are in the reciprocal axes of the conventional cell.", "The remaining notes are on the crystal's structure and ground state.", "The gap of an oxide of Zn, Cd, In or tetravalent Sn in r²SCAN is often half the real one."], "structure": {"cell": {"a": 10.398, "b": 6.478, "c": 7.649, "beta": 132.82}, "sites": [["Mg", "2a", 0, 0, 0], ["Zn", "2a", 0.0854, 0, 0.6678], ["Zn", "2a", 0.5023, 0, 0.0019], ["Zn", "2a", 0.5832, 0, 0.6656], ["Zn", "4b", 0.2499, 0.2514, 0.4994], ["Zn", "4b", 0.3349, 0.2482, 0.167], ["O", "2a", 0.1894, 0, 0.9999], ["O", "2a", 0.2754, 0, 0.6672], ["O", "2a", 0.6926, 0, 0.0006], ["O", "2a", 0.775, 0, 0.6682], ["O", "4b", 0.0245, 0.2493, 0.166], ["O", "4b", 0.441, 0.2505, 0.5001]], "relaxed_in": "r²SCAN", "starting_structure": "an ordered model of a disordered alloy, made by putting other elements into a structure from the Materials Project or the Crystallography Open Database and relaxing it with the learned potential PET-OMat"}, "values": {"conductivity_W_per_m_K": 27, "conductivity_by_axis_W_per_m_K": {"a": 28, "b": 26, "c": 28}, "principal_conductivities_W_per_m_K": [26, 27, 28], "isotopically_pure_conductivity_W_per_m_K": 29, "conductivity_in_100_nm_grains_W_per_m_K": 12, "lattice_thermal_diffusivity_mm2_per_s": 9.8, "isochoric_heat_capacity_MJ_per_m3_K": 2.78, "heat_carriers": {"median_free_path_nm": 160, "median_speed_km_per_s": 2.7, "median_lifetime_ps": 47, "percent_of_heat_capacity_that_carries_half_the_heat": 0.98}, "frequency_below_which_heat_is_carried_cm-1": {"50%": 64, "90%": 127}, "percent_of_heat_by_frequency_cm-1": {"0 to 40": 18, "40 to 60": 26, "60 to 80": 23, "80 to 100": 15, "100 to 120": 7, "120 to 140": 4, "140 to 160": 3, "over 160": 4}, "percent_of_heat_by_branch": {"1": 24, "2": 28, "3": 27, "4": 3, "5": 2, "6": 1, "7 to 48": 15}, "modes_that_carry_the_most_heat": [{"branch": 3, "at": "q = (0, 1/7, 0)", "equivalent_wavevectors": 2, "frequency_cm-1": 45, "speed_km_per_s": 6.0, "lifetime_ps": 160, "percent_of_heat": 3.5}, {"branch": 3, "at": "q = (1/5, 1/7, −2/35)", "equivalent_wavevectors": 4, "frequency_cm-1": 61, "speed_km_per_s": 5.9, "lifetime_ps": 84, "percent_of_heat": 3.0}, {"branch": 3, "at": "q = (1/5, 0, −2/35)", "equivalent_wavevectors": 2, "frequency_cm-1": 44, "speed_km_per_s": 6.5, "lifetime_ps": 130, "percent_of_heat": 2.9}, {"branch": 3, "at": "q = (0, 0, 1/7)", "equivalent_wavevectors": 2, "frequency_cm-1": 53, "speed_km_per_s": 6.1, "lifetime_ps": 120, "percent_of_heat": 2.9}, {"branch": 3, "at": "q = (1/5, 0, −1/5)", "equivalent_wavevectors": 2, "frequency_cm-1": 52, "speed_km_per_s": 5.9, "lifetime_ps": 100, "percent_of_heat": 2.2}, {"branch": 3, "at": "q = (0, 1/7, 1/7)", "equivalent_wavevectors": 4, "frequency_cm-1": 68, "speed_km_per_s": 5.8, "lifetime_ps": 63, "percent_of_heat": 2.2}, {"branch": 3, "at": "q = (1/5, 1/7, −1/5)", "equivalent_wavevectors": 4, "frequency_cm-1": 69, "speed_km_per_s": 5.9, "lifetime_ps": 60, "percent_of_heat": 2.2}, {"branch": 2, "at": "q = (1/5, 0, −2/35)", "equivalent_wavevectors": 2, "frequency_cm-1": 22, "speed_km_per_s": 3.9, "lifetime_ps": 210, "percent_of_heat": 1.7}], "heat_capacity_weighted_anharmonic_linewidth_percent_of_frequency": 0.91, "cubic_forces_at_classical_thermal_displacements_percent_of_harmonic": 21, "four_phonon_percent_of_heat_carrying_phonons_scattering": 10, "tunnelling_percent_of_conductivity": null}, "ground_state": {"method": "r²SCAN", "program": "dft", "energy_above_hull_meV_per_atom": 12, "magnetic_order": "none"}, "notes_on_the_results": {"notes": ["The direction of the lowest principal value lies along b.", "The conductivity would be 11% higher without four-phonon scattering, and unchanged in the relaxation-time approximation.", "Our own correction for the longest sound waves, which phono3py's mesh samples poorly, gives 14% of the conductivity.", "A separate calculation of its harmonic spectrum, by frozen waves, found no imaginary mode at its own wavevectors."]}, "run_times": {"this_property": ["Drawing of randomly displaced supercells: 3 s on 4 vCPUs (AMD EPYC).", "r²SCAN single point, 138 runs: from 8 s (48 atoms, 12 k-points) to 27 s (80 atoms, 16 k-points) on 16 vCPUs (AMD EPYC), summing to 33 min.", "r²SCAN single point, 8 runs (48 atoms, 9 k-points): 20 to 26 s each on 4 vCPUs (AMD EPYC), summing to 3.0 min.", "r²SCAN DFPT permittivity and Born charges with their ground state (16 atoms, 96 k-points, 336-point k-mesh for the density and further k-points of its own for the field's response): 5.1 min on 4 vCPUs (AMD EPYC).", "phono3py and FourPhonon, phonon Boltzmann transport with three-phonon scattering and randomly sampled four-phonon processes, after a fit of force constants to given forces (16 atoms, 490 three-phonon q-points): 10 min on 16 vCPUs (Intel Xeon).", "Together these used 12 vCPU-hours."]}}